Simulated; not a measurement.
{"formula": "Al2O3", "space_group": "R-3c", "property": "point defect", "of": {"defect": "interstitial O"}, "method": {"name": "r²SCAN supercell at one k-point, searched from several starting structures in PBEsol, corrected for its size, and set against HSE06's band edges, with the energies of the states that are stable or nearly so from a larger supercell of 190 atoms", "program": "VASP 6.6.1, with our DFT code for the band edges and the permittivity, and pydefect 0.10.1 for the correction", "known_error": "This sort of defect wasn't checked systematically, but donors' levels deeper than 0.1 eV were 0.4 eV from measured ones on average, and anion vacancies' 0.6 eV; formation energies were 0.5 eV off for Schottky and Frenkel pairs, nearly all in halides, and a like calculation of neutral oxygen vacancies was 0.8 eV off; those tests had no larger supercell."}, "notes": ["Charges from +2 to −2 were calculated, in a supercell of 80 atoms whose images lie 9.5 Å apart. There, at one mean-value k-point, away from Γ, VASP relaxed 18 defect structures with PBEsol, and then, with r²SCAN, the best at each charge that the defect held. A relaxation stops, often at its first step in the second functional, once it is predicted to gain under 4 meV more in the first or 8 meV in the second, and that gain is counted. One that runs out of steps may have up to 50 meV left. The size correction (after Kumagai and Oba) uses a static permittivity of 9.3 to 11.3 by axis.", "Each charge's spin was chosen in PBEsol, at a k-point that splits degenerate levels, so a higher one may be the true one. Only the nearest neighbours are listed, so longer bonds may be left out. HSE06 often makes so wide a gap too narrow, by a few tenths of an eV or, in the widest, by over 2 eV, so levels may lie further from one edge or both than is given, and one just inside the true gap may be missed. The edges' error also passes into the formation energies of charged states, and of those with a shallow or localised carrier.", "The remaining notes are on the crystal's structure and ground state.", "The gap in r²SCAN is typically 20 to 30% too narrow, by our tests."], "caution": "Some of these results are doubtful; see the notes after them.", "values": {"host_band_gap_eV": 8.09, "stable_charges": [1, 0, -2], "further_charges_may_be_stable": true, "transition_levels": [{"charges": "+1/0", "above_valence_band_eV": 1.24, "below_conduction_band_eV": 6.85}, {"charges": "0/-2", "above_valence_band_eV": 4.32, "below_conduction_band_eV": 3.77}], "formation_energy_with_fermi_level_at_valence_band_top_eV": {"+1": 3.88, "0": 5.12, "-1": 9.7, "-2": 13.76}, "formation_energy_with_fermi_level_in_mid_gap_eV": 5.12, "growth_for_these_energies": {"favours_the_defect": "most", "chemical_potentials_from_elements_at_0_K_eV": {"O": -1.1}, "in_equilibrium_with": ["O₂ gas at 1000 K and 1 bar"]}, "opposite_growth": {"chemical_potentials_from_elements_at_0_K_eV": {"O": -5.51}, "in_equilibrium_with": ["elemental Al"], "adds_to_formation_energy_eV": 4.41}, "unpaired_electrons": {"+1": 1, "0": 0, "-2": 0}, "capture_of_a_carrier": {"charge_before": -2, "captures": "hole", "zero_phonon_line_eV": 4.06, "relaxation_energy_eV": 2.08, "mean_phonon_energy_meV": 52, "huang_rhys_factor": 39.8, "classical_barrier_to_nonradiative_capture_eV": 0.47, "emission_peak_if_radiative_eV": 1.98, "emission_width_at_300_K_eV": 0.89}}, "structure": {"cell": {"a": 4.759, "c": 12.995}, "sites": [["Al", "12c", 0, 0, 0.1481], ["O", "18e", 0.3064, 0, 0.25]], "relaxed_in": "r²SCAN", "starting_structure": "a measured one from the Crystallography Open Database"}, "ground_state": {"method": "r²SCAN", "program": "our DFT code", "energy_above_hull_meV_per_atom": 0, "magnetic_order": "none"}, "notes_on_the_results": {"notes": ["Aligned by the mean electrostatic potential, HSE06's valence-band top lies 0.89 eV below r²SCAN's, and its conduction-band bottom 0.05 eV above r²SCAN's, whose gap is 7.16 eV with the supercell's settings. Unless it is said below, a deep level stays put while those edges move, so its depth changes by that edge's shift.", "With r²SCAN, VASP also relaxed the states that are stable or nearly so in a larger supercell, of 190 atoms whose images lie 12.7 Å apart, and corrected them likewise. That changed their energies by −0.04 eV at +2, −0.03 eV at +1, −0.03 eV at 0, +0.01 eV at −1 and −0.02 eV at −2. The results include those changes, while the structures, the relaxation that follows a capture and any other state's energy are the first cell's. Counting from the valence-band top, the first cell alone gave (+2/+1) at 0.06 eV; (+1/0) at 1.23 eV; (0/−2) at 4.32 eV. Not all of that is settled.", "The level (0/−2) takes more than one electron at once (negative U), and there the charge −1 lies 0.26 eV higher.", "At a charge of −2, it has 4 Al at 1.86 to 2.01 Å and 3 O at 2.15 to 2.26 Å, and one O atom has moved 1.1 Å away from it. At a charge of 0, it has 1 O at 1.48 Å, and one O atom has moved 0.8 Å away from it. At a charge of +1, with one unpaired electron and 64% of the atoms' spin on two O, it has 1 O at 1.37 Å, and one O atom has moved 0.7 Å away from it. At a charge of +2, it has 1 O at 1.39 Å.", "From its element at 0 K, whatever else that would form, it costs 1.10 eV less.", "At a charge of −2 the defect can capture a hole from the valence-band top, which frees 4.06 eV. The atoms then move, by 2.9 amu^½ Å in mass-weighted distance, and give 2.08 eV to phonons, so the emission peaks at 1.98 eV. Of that relaxation, 0.39 eV is the correction for the cell's size, mostly for the ions' polarisation beyond it. The motion and its forces are only those within the cell. By the forces that set off that motion, the phonons' mean energy is 52 meV, and so the Huang–Rhys factor is 40. That makes the band 0.78 eV wide at half its height in the cold, and 0.89 eV at 300 K. The two states' parabolas cross 0.47 eV up, which is the classical barrier to capture without light. Any error in HSE06's gap passes into these energies. This capture is at the level (−1/−2), 4.06 eV above the valence-band top and 4.03 eV below the conduction-band bottom. That isn't among the levels above, since the state at a charge of −1 misses being stable by 0.26 eV where it comes nearest. In that state, with one unpaired electron and 85% of the atoms' spin on two O, it has 3 Al at 1.85 to 1.99 Å and 2 O at 1.87 to 2.16 Å, and one O atom has moved 1.0 Å away from it. Stiff modes rule the phonons' mean energy, so the Huang–Rhys factor is a lower bound. The hole is taken from its band's edge, though by this method it first traps itself in this crystal, by 0.81 eV, which would lower the zero-phonon line by as much. In our tests in GaN, this method's emission peaks were 0.15 to 0.9 eV too low.", "At a charge of +2, but for the move of the valence-band top to HSE06's, holes are bound hardly more deeply than in the perfect crystal, if at all, and may lie on the host. So that charge isn't counted. Whether a charge more positive than +1 is stable isn't known, since that turns on an energy that this method can't give.", "These numbers aren't settled, and are only for information. With the Fermi level at the valence-band top, the formation energy came out at 3.81 eV at a charge of +2. Counted from the valence-band top, the runs put the level (+2/+1) at 0.07 eV.", "O₂ is taken as no richer than at 1000 K and 1 bar, and all else is at 0 K. With the Fermi level less than 1.21 eV below the conduction-band bottom its energy is below zero, so it would form until it had pushed the Fermi level back."]}, "run_times": {"this_property": ["Our DFT code, r²SCAN single point (10 atoms, 100 k-points): 6 s on 4 vCPUs (Intel Xeon).", "Our DFT code, HSE06 single point with band energies (10 atoms, 4×4×4 k-mesh, bands at 1 k-point): 9 s on 16 vCPUs (AMD EPYC).", "Our DFT code, r²SCAN single point with band energies (10 atoms, 6×6×6 k-mesh, bands at 4 k-points): 5 s on 4 vCPUs (Intel Xeon).", "Our DFT code, r²SCAN DFPT Γ-point phonons, permittivity and Born charges with their ground state (10 atoms, 100 k-points, 100-point k-mesh for the density and further k-points of its own for the field's response): 9 s on 16 vCPUs (AMD EPYC).", "pydefect, finite-size charge corrections, 22 runs: 2 to 3 s each on 4 vCPUs, summing to 46 s.", "Its runs, timed or not, include those on the perfect crystal, and any on an element, but not those behind its hull of competing phases."]}}